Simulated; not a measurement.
{"formula": "Ca2RuSi2", "space_group": "C2/m", "property": "electric field gradients and quadrupole couplings", "method": {"name": "r²SCAN", "program": "dft", "known_error": "In our tests on 74 crystals, 83 quadrupole couplings of various elements lay typically 10% from the measured ones, and within 25% four times in five, though small ones can be far off."}, "notes": ["The gradients are for atoms at rest. Vzz is the tensor's principal value of largest size. A coupling is the size of eQVzz/h, for the isotope's tabulated quadrupole moment Q (Stone, IAEA, INDC(NDS)-0833, 2021). A site's number counts its element's sites in the structure's order."], "caution": "Some of these results are doubtful; see the notes after them.", "structure": {"cell": {"a": 10.894, "b": 4.294, "c": 10.313, "beta": 120.61}, "sites": [["Ca", "4i", 0.0106, 0, 0.1763], ["Ca", "4i", 0.1862, 0, 0.603], ["Ru", "4i", 0.275, 0, 0.1227], ["Si", "4i", 0.336, 0, 0.9332], ["Si", "4i", 0.4913, 0, 0.3756]], "relaxed_in": "r²SCAN", "starting_structure": "a calculated one from the Alexandria database"}, "values": {"sites": {"Ca1": {"Vzz_1e21_V_per_m2": -1.72, "asymmetry": 0.11, "Vzz_axis": "along a (towards a neighbouring Ru)", "isotope": "43Ca", "quadrupole_coupling_size_MHz": 1.7, "highest_NQR_line_MHz": 0.364}, "Ca2": {"Vzz_1e21_V_per_m2": -1.18, "asymmetry": 0.82, "Vzz_axis": "towards a neighbouring Si", "isotope": "43Ca", "quadrupole_coupling_size_MHz": 1.16, "highest_NQR_line_MHz": 0.231}, "Ru": {"Vzz_1e21_V_per_m2": -3.19, "asymmetry": 0.13, "isotope": "101Ru", "quadrupole_coupling_size_MHz": 35.5, "highest_NQR_line_MHz": 10.6}, "Si1": {"Vzz_1e21_V_per_m2": 4.11, "asymmetry": 0.68}, "Si2": {"Vzz_1e21_V_per_m2": 1.85, "asymmetry": 0.11}}}, "ground_state": {"method": "r²SCAN", "program": "dft", "energy_above_hull_meV_per_atom": 56, "magnetic_order": "none"}, "notes_on_the_results": {"notes": ["At Ru, Si1 and Si2, a coarser mesh of k-points may change the gradient by up to a quarter, or by 0.04 × 10²¹ V/m² where it is small.", "Where the asymmetry is near 1, Vzz's sign and axis say little."]}, "run_times": {"this_property": ["r²SCAN single point with electric field gradients, 2 runs (10 atoms): 13 s (900 k-points) and 29 s (2,160 k-points) on 16 vCPUs (AMD EPYC)."]}}